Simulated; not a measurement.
{"formula": "RbCuInBr6", "space_group": "P1", "property": "effective masses", "method": {"name": "r²SCAN+rVV10 without spin–orbit coupling or phonons, as the bare bands' conductivity masses, averaged over each edge's carriers at 300 K", "program": "The DFT code and BoltzTraP2 26.3.1"}, "notes": ["A carrier's mass is the harmonic mean over directions.", "The distance to the next band is the least at one k-point, among the states within 0.1 eV of the edge.", "Spin–orbit coupling on its heavy atoms can change the masses markedly.", "The moments are held in their order, which a real crystal may have lost at 300 K. Another order, even of nearly the same energy, can halve or double a heavy mass.", "Values are capped at 50 mₑ. A heavier mass is only rough, and the interpolation's noise can make it far too light.", "The remaining notes are on the crystal's structure and ground state.", "Without a U, the gap in r²SCAN+rVV10 of a compound with moments on an open d shell can be several times too narrow.", "r²SCAN+rVV10 can choose the wrong magnetic order, or give one to a crystal that really has none."], "caution": "Some of these results are doubtful; see the notes after them.", "structure": {"cell": {"a": 6.63, "b": 6.693, "c": 7.114, "alpha": 93.89, "beta": 97.98, "gamma": 110.38}, "sites": [["Rb", "1a", 0, 0, 0], ["Cu", "1a", 0.2158, 0.6823, 0.5517], ["In", "1a", 0.5947, 0.3667, 0.493], ["Br", "1a", 0.2749, 0.4637, 0.2872], ["Br", "1a", 0.337, 0.0629, 0.6822], ["Br", "1a", 0.5208, 0.6424, 0.7584], ["Br", "1a", 0.5732, 0.0805, 0.2241], ["Br", "1a", 0.89, 0.7044, 0.3618], ["Br", "1a", 0.9475, 0.4145, 0.7459]], "relaxed_in": "r²SCAN+rVV10", "starting_structure": "a calculated one from the Alexandria database"}, "values": {"electron_mass_mₑ": 19, "electron_masses_by_direction_mₑ": {"along b": 7.3, "at 6° from the normal to the ab plane": "over 50", "at 4° from the normal to the bc plane": "over 50"}, "electron_density_of_states_mass_mₑ": 10, "effective_density_of_conduction_states_at_300_K_per_cm3": 8.4e+20, "distance_to_the_next_conduction_band_of_its_spin_eV": 1.65, "hole_mass_mₑ": 10, "hole_masses_by_direction_mₑ": {"at 8° from b": 5.2, "at 19° from the normal to the bc plane": 17, "at 17° from c": 22}, "hole_density_of_states_mass_mₑ": 7.1, "effective_density_of_valence_states_at_300_K_per_cm3": 4.7e+20, "distance_to_the_next_valence_band_of_its_spin_eV": 0.15}, "ground_state": {"method": "r²SCAN+rVV10", "program": "dft", "energy_above_hull_meV_per_atom": 49, "magnetic_order": "antiferromagnetic"}, "notes_on_the_results": {"notes": ["Electrons: 7.30 mₑ along b, 66 at 6° from the normal to the ab plane and 250 at 4° from the normal to the bc plane, with a harmonic mean of 19.2. Their density-of-states mass, with all bands and valleys, is 10.4 mₑ. At the edge's own wavevector, the next band of its spin lies 2.25 eV higher. Among the states within 0.1 eV of the edge, that vertical distance falls to about 1.65 eV.", "The gap of these bands, 0.87 eV, is well under HSE06's, 2.05, but HSE06 can overstate the gaps of such compounds, so either may be the nearer.", "The magnetic cell is twice as large as the crystal's primitive cell. That folds the bands, so the next band can be the same one, brought from another wavevector.", "The remaining notes are on the crystal's structure and ground state.", "The crystal's relaxation moved far from the starting structure."], "on_the_method": {"known_error": "We have no test on magnets or on bands as narrow as its electrons' and holes', whose masses depend strongly on the functional, and whose real carriers often hop as small polarons."}}, "run_times": {"this_property": ["r²SCAN+rVV10 single point with band energies, 4 runs (18 atoms, 72 k-points, spin-polarised): from 50 s (bands at 55 k-points) to 5.6 min (bands at 320 k-points) on 16 vCPUs, summing to 13 min.", "BoltzTraP2, band interpolation and Boltzmann transport (18 atoms, 14 bands, 318 irreducible k-points): 6 s on 4 vCPUs (Intel Xeon).", "Together these used 3.5 vCPU-hours."]}}